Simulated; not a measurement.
{"formula": "TlCuPu2S4", "space_group": "Cmcm", "property": "relaxed structure and formation energy", "method": {"name": "r²SCAN", "program": "dft", "known_error": "On compounds of Pa to Cm in our tests, with or without rVV10, it missed over 50 measured formation enthalpies by 0.07 to 0.08 eV per atom and 147 volumes by 2.2% on average."}, "notes": ["A learned potential took the relaxation's first steps, and DFT finished it. No distortion of lower symmetry was looked for, except any that an order of spins or orbitals brings, so the crystal may be unstable against one.", "The values with spin–orbit coupling rest on a further run, with no atom moved and the spins started along c. All the others leave it out. With Pa to Cm we haven't tested the coupling's effect on the formation energy against measurement, and it can differ much between functionals and between programs.", "The hull is built from a list of measured and predicted phases of these elements, in the same method. Most of those were relaxed by a learned potential and then loosely by DFT, which in a few left the potential's cell as it was.", "In our tests the cohesive energies of 22 transition metals missed by 0.4 eV per atom on average, and a compound carries its elements' errors in proportion.", "In our tests the cohesive energies of Th to Cm missed by up to 1 eV per atom.", "Without spin–orbit coupling, which lowers free atoms of Tl, Pb, Bi and Po, the cohesive energy is too high.", "The density takes Pu's mass number as 244.", "A label such as S1 counts that element's sites, in the structure's order.", "Our list of phases has no other structure of this formula, so none was compared.", "A partly filled 5f shell has several states in r²SCAN, and a calculation can end in one that is up to 0.1 eV per atom above the lowest, with another gap and another ranking of the magnetic orders.", "The moments on plutonium are the spins alone, without the orbital moment, which opposes the spin and is usually as large or larger. The real moments on plutonium, and their order, may be quite different, or they may vanish. With five 5f electrons plutonium's real moment is about 1 μB at most, and with six it is zero, so a larger spin here doesn't mean a larger real moment.", "Plutonium has no stable isotope, so this crystal is radioactive.", "r²SCAN can choose the wrong magnetic order, or give one to a crystal that really has none."], "caution": "Some of these results are doubtful; see the notes after them.", "structure": {"cell": {"a": 4.018, "b": 13.968, "c": 13.765}, "sites": [["Tl", "4c", 0, 0.1066, 0.25], ["Cu", "4c", 0, 0.8362, 0.25], ["Pu", "8f", 0, 0.3674, 0.0594], ["S", "4a", 0, 0, 0], ["S", "4c", 0, 0.4278, 0.25], ["S", "8f", 0, 0.2589, 0.6127]], "relaxed_in": "r²SCAN", "before_relaxation": {"source": "a calculated one from the Alexandria database", "space_group": "Cmcm", "cell": {"a": 4, "b": 13.734, "c": 13.696}, "sites": [["Tl", "4c", 0, 0.105, 0.25], ["Cu", "4c", 0, 0.8343, 0.25], ["Pu", "8f", 0, 0.3669, 0.0591], ["S", "4a", 0, 0, 0], ["S", "4c", 0, 0.4253, 0.25], ["S", "8f", 0, 0.2596, 0.6097]]}}, "values": {"formation_energy_eV_per_atom": -1.522, "energy_above_hull_meV_per_atom": 0, "cohesive_energy_eV_per_atom": 4.56, "band_gap_eV": 0.48, "gap_is_direct": false, "least_direct_gap_eV": 0.49, "density_g_per_cm3": 7.6, "volume_Å3_per_atom": 24.14, "magnetic_order": "antiferromagnetic", "kind_of_order_is_decided_in_this_method": true, "net_moment_μB_per_formula_unit": 0.0, "formation_energy_with_spin_orbit_eV_per_atom": -1.477, "band_gap_with_spin_orbit_eV": 0.4, "dimensions_of_bonding": 3, "is_polar": false, "nearest_neighbours_Å": {"Cu–S": 2.31, "Pu–S": 2.76, "Tl–S": 3.21}, "neighbours": {"Tl": "8 S (2 at 3.21, 4 at 3.34 and 2 at 3.75 Å) [1 more S at 4.49 Å]", "Cu": "4 S (2 at 2.31 and 2 at 2.38 Å) [CuS₄ tetrahedron, angles 108 to 115°]", "Pu": "6 S at 2.76 to 2.85 Å [PuS₆ octahedron, angles 83 to 96°]", "S1": "4 Pu at 2.85 Å and 2 Tl at 3.75 Å", "S2": "2 Cu at 2.38 Å (115° apart), 2 Pu at 2.76 Å and 2 Tl at 3.21 Å", "S3": "1 Cu at 2.31 Å, 3 Pu (2 at 2.77 and 1 at 2.81 Å) and 2 Tl at 3.34 Å"}, "shortest_distances_of_other_pairs_Å": {"Cu–Pu": 3.33, "Tl–Cu": 3.78}, "lowest_mixture_of_other_formulas": [{"formula": "TlCuPuS3", "space_group": "Cmcm", "share_of_atoms": 0.375, "formation_energy_eV_per_atom": -1.195, "structure_is_from": "Alexandria"}, {"formula": "Pu2S3", "space_group": "Pnma", "share_of_atoms": 0.312, "formation_energy_eV_per_atom": -2.167, "structure_is_by_analogy": true}, {"formula": "TlPuS2", "space_group": "R-3m", "share_of_atoms": 0.25, "formation_energy_eV_per_atom": -1.547, "structure_is_from": "Alexandria"}, {"formula": "Cu", "share_of_atoms": 0.062}], "energy_above_that_mixture_meV_per_atom": -10}, "notes_on_the_results": {"notes": ["Through its 8 S, Tl shares faces with 2 Tl, edges with 3 Cu and 10 Pu, and corners with 2 Tl, 2 Cu and 4 Pu. Through its 4 S, Cu shares edges with 3 Tl and 4 Pu, and corners with 2 Tl, 2 Cu (Cu–S–Cu 115°) and 2 Pu. Through its 6 S, Pu shares edges with 5 Tl, 2 Cu and 5 Pu, and corners with 2 Tl, 1 Cu and 3 Pu (Pu–S–Pu 144 to 180°).", "The formation energy is relative to hcp Tl, fcc Cu, distorted δ-Pu (not its usual form, antiferromagnetic in r²SCAN, unlike the real metal) and orthorhombic S₈.", "The relaxed crystal is itself among the listed phases, one from Alexandria.", "Its gap is called direct or indirect in the zone of the magnetic cell, which is twice as large as the crystal's primitive cell and folds its bands. r²SCAN puts the filled 5f levels of plutonium too high and the empty ones too low, so the real gap may be much wider than r²SCAN's.", "Spin–orbit coupling changes the gap by at most a third, and on average narrows the direct gaps by under a third of the least one, so the bands are taken not to be inverted by it. Its band edges weren't searched for again with spin–orbit coupling, so its gap with that may be too wide."]}, "run_times": {"relaxation_and_ground_state": ["The learned potential PET-OMat, first guess at the structure, which DFT may not use (16 atoms): 9 s on 4 vCPUs (AMD EPYC).", "r²SCAN single point (16 atoms, 24 k-points, spin-polarised): 67 s on 4 vCPUs (AMD EPYC).", "r²SCAN single point, 15 runs (spin-polarised, light settings): from 23 s (16 atoms, 80 k-points) to 3.4 min (64 atoms, 24 k-points) on 16 vCPUs, summing to 22 min.", "r²SCAN relaxation, 5 runs (spin-polarised): from 1.9 min (16 atoms, 240 k-points, 2 steps) to 10 min (16 atoms, 144 k-points, 10 steps) on 16 vCPUs, summing to 25 min.", "r²SCAN single point with band energies, 3 runs (32 atoms, spin-polarised): from 99 s (20 k-points, bands at 10 k-points) to 8.1 min (120 k-points, bands at 15 k-points) on 16 vCPUs (AMD EPYC), summing to 15 min.", "r²SCAN+SOC single point with band energies (32 atoms, 20 k-points, bands at 10 k-points): 18 min on 16 vCPUs (AMD EPYC).", "Together these used 21 vCPU-hours."]}}